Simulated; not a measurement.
{"formula": "RbLiSO4", "space_group": "P2_1/c", "property": "Seebeck coefficient against doping and temperature", "of": {"carriers": "electrons"}, "method": {"name": "Boltzmann equation at a constant relaxation time, on r²SCAN's bands with spin–orbit coupling", "program": "The DFT code and BoltzTraP2 26.3.1", "known_error": "In our only tests with gaps over 1 eV in r²SCAN, on three oxides and TiCoSb, whose gaps reach 2.2 eV, it fell short of all 14 measured coefficients, typically by a third. Our checks add no k-points between the lines that a note describes, so a value can occasionally be off by several times what they show, above all where many bands cross near an edge, as in a supercell."}, "notes": ["Each mass is that of one parabolic band with as many electrons and the same conductivity or Seebeck coefficient.", "The values without an axis are for grains of all orientations side by side. In so low a symmetry the axes are the conductivity's principal ones, which are found anew at each doping and temperature.", "While one sign of carrier conducts, the coefficient depends on how the relaxation time changes with energy, and not on its length. The second set of values has scattering in proportion to the density of states, which in doped crystals missed measurements by more, nearly always falling short, and sometimes had the wrong sign.", "The highest power factor is sought among the dopings of 10¹⁷ to 10²¹ per cm³ that give the coefficient the carriers' own sign, and leave the Fermi level within 0.5 eV of the gap.", "Doping only moves the Fermi level in the static crystal's bands, which is crude at 10²¹ per cm³. Phonon drag and polarons are left out, and whether the crystal can be so doped or so heated isn't calculated.", "The remaining notes are on the crystal's structure and ground state.", "The gap in r²SCAN is typically 20 to 30% too narrow, by our tests."], "values": {"net_doping_per_cm3": [1e+18, 1e+19, 1e+20, 1e+21], "seebeck_coefficient_microvolt_per_K": {"300 K": [-422, -230, -78, null], "600 K": [-512, -316, -138, null], "900 K": [-566, -369, -183, null]}, "seebeck_coefficient_with_scattering_by_density_of_states_microvolt_per_K": {"300 K": [-377, -188, -52, null], "600 K": [-465, -270, -100, null], "900 K": [-517, -320, -138, null]}, "seebeck_coefficient_by_axis_microvolt_per_K": {"best conducting": {"300 K": [null, null, -78, null], "600 K": [-513, -317, -139, null], "900 K": [-567, -370, -184, null]}, "second": {"300 K": [null, null, -78, null], "600 K": [-512, -316, -138, null], "900 K": [-566, -369, -182, null]}, "third": {"300 K": [-422, -230, -77, null], "600 K": [-512, -315, -137, null], "900 K": [-566, -368, -182, null]}}, "conductivity_over_relaxation_time_1e18_per_ohm_m_s": {"300 K": [0.048, 0.48, 4.7, null], "600 K": [0.047, 0.47, 4.6, null], "900 K": [0.046, 0.46, 4.5, null]}, "conductivity_over_relaxation_time_by_axis_1e18_per_ohm_m_s": {"best conducting": {"300 K": [null, null, 4.9, null], "600 K": [0.049, 0.49, 4.8, null], "900 K": [0.048, 0.48, 4.7, null]}, "second": {"300 K": [null, null, 4.8, null], "600 K": [0.048, 0.48, 4.7, null], "900 K": [0.047, 0.47, 4.6, null]}, "third": {"300 K": [0.045, 0.45, 4.4, null], "600 K": [0.044, 0.44, 4.3, null], "900 K": [0.043, 0.43, 4.2, null]}}, "fermi_level_above_the_conduction_band_bottom_eV": {"300 K": [-0.06, 0.01, 0.13, null], "600 K": [-0.18, -0.05, 0.11, null], "900 K": [-0.32, -0.13, 0.08, null]}, "conductivity_mass_in_electron_masses": {"300 K": [0.58, 0.59, 0.6, null], "600 K": [0.6, 0.6, 0.62, null], "900 K": [0.62, 0.62, 0.63, null]}, "seebeck_mass_in_electron_masses": {"300 K": [0.57, 0.57, 0.58, null], "600 K": [0.58, 0.58, 0.59, null], "900 K": [0.59, 0.59, 0.59, null]}, "highest_power_factor_over_relaxation_time_1e10_W_per_m_K2_s": {"300 K": 3.2, "600 K": 8.7, "900 K": 16}, "doping_at_that_power_factor_per_cm3": {"300 K": 4e+19, "600 K": 1e+20, "900 K": 2e+20}, "seebeck_coefficient_at_that_power_factor_microvolt_per_K": {"300 K": -134, "600 K": -133, "900 K": -130}, "gap_of_these_bands_eV": 6.11}, "structure": {"cell": {"a": 5.278, "b": 8.757, "c": 10.483, "beta": 119.88}, "sites": [["Rb", "4e", 0.0035, 0.0054, 0.2705], ["Li", "4e", 0.3343, 0.6804, 0.591], ["S", "4e", 0.3293, 0.2051, 0.076], ["O", "4e", 0.0444, 0.2353, 0.5503], ["O", "4e", 0.335, 0.0375, 0.0908], ["O", "4e", 0.3673, 0.2476, 0.9495], ["O", "4e", 0.4295, 0.7279, 0.788]], "relaxed_in": "r²SCAN", "starting_structure": "a measured one from the Crystallography Open Database"}, "ground_state": {"method": "r²SCAN", "program": "dft", "energy_above_hull_meV_per_atom": 0, "magnetic_order": "none"}, "notes_on_the_results": {"notes": ["The bands have a gap of 6.11 eV, against a gap of 6.11 eV without spin–orbit coupling.", "Within 0.3 eV of their bottom, the conduction bands have minima at Γ (one valley).", "The sums count the calculated bands' states within 1.2 eV of the band edges, with BoltzTraP2's limit on the Fermi function's argument (fd._FD_XMAX) set to 60. For the second set, our script finds the mean squared velocity at each energy in bins of 0.005 meV, on up to eight randomly shifted k-meshes.", "BoltzTraP2 interpolated the bands from 368 k-points that symmetry leaves distinct, and misses further points near the edges by about 1 meV. The crystal's lattice planes lie up to 9.1 Å apart, so each k-point near a band edge was put on a line of 12 across the zone, at right angles to those planes. As a check, the sums were repeated with lines of half as many, and with a Fourier series that is smoother from one line to the next, each time with other random shifts. That changes the given tables of Seebeck coefficients and conductivities by 5% or less, with a coefficient's size taken as at least 86 μV/K and at most 500. Any that it changes by over 5%, or doesn't give, is null, as is an axis's coefficient wherever its conductivity is. So is any mass or power factor that rests on one, or itself changes by over 10%, or whose best doping isn't settled.", "A Seebeck coefficient is also null where the Fermi level would lie over 0.5 eV beyond the gap, which wasn't calculated."]}, "run_times": {"this_property": ["r²SCAN+SOC single point with band energies, 3 runs (28 atoms, 24 k-points): from 33 s (bands at 32 k-points) to 82 s (bands at 86 k-points) on 16 vCPUs (AMD EPYC), summing to 2.6 min.", "r²SCAN+SOC single point with band energies, 2 runs (28 atoms, 24 k-points, bands at 128 k-points): 81 s to 4.1 min each on 16 vCPUs (Intel Xeon).", "BoltzTraP2, band interpolation and Boltzmann transport, 3 runs (28 atoms, 14 bands): from 18 s (245 irreducible k-points) to 23 s (368 irreducible k-points) on 4 vCPUs (AMD EPYC), summing to 62 s.", "BoltzTraP2, band interpolation and search for valleys (28 atoms, 14 bands, 118 irreducible k-points): 2 s on 4 vCPUs (Intel Xeon).", "Together these used 2.2 vCPU-hours."]}}